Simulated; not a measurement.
{"material": "amorphous Sc₂Ti₂O₇ on AlGaAs₂", "family": "amorphous insulators on silicon, germanium and other cubic channels", "design": {"channel": "AlGaAs2", "host": "Ti", "guest": "Sc", "share": 0.5, "nitrogen": 0}, "what": "one periodic stack of amorphous Sc₂Ti₂O₇ and AlGaAs₂(001), with two interfaces", "formula": "Al24Ga24Sc24Ti24As40O96", "method": "A stack is periodic, with two abrupt interfaces on AlGaAs₂(001), and has no native oxide, interlayer, hydrogen or fixed charge. Both of the channel's faces end in Al and Ga. The insulator has just enough extra anions to take the electrons of the faces' cut bonds. The channel is an unstrained, ordered cell of eight atoms, and not a random alloy. The insulator was melted and quenched between the faces by the learned potential PET-MAD, with every mass set to 25 u, under restraints that keep the channel whole, its back bonds free of anions, the anions apart and the film unpolarised. Then r²SCAN relaxed it for up to about eight steps at one k-point, with the channel's inner planes held, and lined up the two sides by the potentials at their atoms. The insulator's edges are medians over 6 cells of the glass alone, which PET-MAD quenched and r²SCAN relaxed. They are from PBE0 with 1/ε∞ of exact exchange, in one snapshot of PET-MAD's zero-point and 300 K vibrations. The channel's edges are HSE06's at r²SCAN's lattice, with the valence edge raised as spin–orbit coupling raises r²SCAN's. The code is our DFT code, but for the channel's lattice and spin–orbit shift and the glass's ε∞, which are VASP's.", "check_against_measurements": {"summary": "This method failed its check, against internal photoemission from one group on 12 channels and photoemission from seven groups on silicon. Between channels, a change in the insulator's conduction edge over the channel's valence edge was 0.68 eV off (root mean square), where 0.5 was allowed and predicting no change gives 0.70. A change of insulator was 0.69 eV off for electrons, against 0.64, and 0.87 for holes, against 0.92. Without silica, both were about twice as far off as predicting no change. Against internal photoemission, the conduction edges of insulators other than silica lay 0.5 eV too low on silicon, on average, and 0.5 eV too high on germanium. Barriers for holes were 0.7 eV too high on average, and Al₂O₃'s and HfO₂'s on silicon 0.9 to 2.3 eV too high. Nine of the alloy channels weren't compared, SiGe among them. The channel's gap, which the barrier for electrons subtracts, is unchecked, as are the density, the permittivity and the bonds.", "properties": {}}, "caveats": ["The potential feels no long-range field, and it sets where the ions near the interface end up, and so the interface's dipole. Melting eight pairs again in r²SCAN moved their mean barriers by up to 0.7 eV, and the standard errors leave that out.", "A stack has a gap if r²SCAN gives it over 0.3 eV at its one k-point. The others are averaged in, and the mean is unsound if they are the majority.", "By our own rule, a cell is partly crystallised if its cations' strongest Bragg peak is over half a perfect crystal's. Glassy ones have 0.15 to 0.4 of it, and some lie between.", "The hybrid's gaps of these glasses can miss those of real films by about 2 eV either way. Silica's is 9.9 eV against a measured 8.9 (Afanas'ev and Stesmans, 2000)."], "this_stack": {"electron_barrier_ev": 0.718, "hole_barrier_ev": 2.63, "r2scan_gap_at_one_k_point_ev": 1.623}, "mean_of_all_stacks": {"electron_barrier_ev": 0.323, "hole_barrier_ev": 3.029, "percent_with_a_gap": 100.0}, "partly_crystallised": false, "strongest_bragg_peak_of_the_cations": 0.226, "mean_atom_of_the_channel_faces": {"bonds_to_insulator_anions": 1.875, "bonds_to_insulator_cations": 0.125, "bonds_along_the_face": 0.0, "share_with_under_four_bonds": 0.125}, "largest_force_left_ev_angstrom": 0.054, "quench_ps": 14.1, "structure_from_learned_potential": {"lattice_angstrom": [[11.347, 0.0, 0.0], [0.0, 11.347, 0.0], [0.0, 0.0, 32.152]], "sites_fractional": [["Al", 0.0163, 0.0277, 0.4452], ["Ga", 0.2538, 0.1958, 0.4451], ["Al", 0.0332, 0.5068, 0.4442], ["Ga", 0.2269, 0.7586, 0.4371], ["Al", 0.5418, 0.0188, 0.4501], ["Ga", 0.7172, 0.2509, 0.4415], ["Al", 0.5054, 0.5296, 0.4392], ["Ga", 0.7374, 0.7175, 0.4421], ["As", 0.1428, 0.3618, 0.402], ["As", 0.3894, 0.1022, 0.3977], ["As", 0.1032, 0.8823, 0.3943], ["As", 0.3723, 0.6439, 0.3959], ["As", 0.609, 0.3814, 0.3955], ["As", 0.8745, 0.1389, 0.4023], ["As", 0.6306, 0.8701, 0.4022], ["As", 0.8821, 0.6107, 0.3999], ["Al", 0.0048, 0.2535, 0.3555], ["Ga", 0.2485, 0.9951, 0.3533], ["Al", 0.9925, 0.7454, 0.3526], ["Ga", 0.253, 0.4985, 0.3552], ["Al", 0.4937, 0.2455, 0.3531], ["Ga", 0.7555, 0.0018, 0.3566], ["Al", 0.5043, 0.7581, 0.3531], ["Ga", 0.7491, 0.4957, 0.3536], ["As", 0.1246, 0.125, 0.3088], ["As", 0.3754, 0.375, 0.3088], ["As", 0.1246, 0.625, 0.3088], ["As", 0.3754, 0.875, 0.3088], ["As", 0.6246, 0.125, 0.3088], ["As", 0.8754, 0.375, 0.3088], ["As", 0.6246, 0.625, 0.3088], ["As", 0.8754, 0.875, 0.3088], ["Al", 0.0, 0.0, 0.2647], ["Ga", 0.25, 0.25, 0.2647], ["Al", 0.0, 0.5, 0.2647], ["Ga", 0.25, 0.75, 0.2647], ["Al", 0.5, 0.0, 0.2647], ["Ga", 0.75, 0.25, 0.2647], ["Al", 0.5, 0.5, 0.2647], ["Ga", 0.75, 0.75, 0.2647], ["As", 0.1246, 0.375, 0.2206], ["As", 0.3754, 0.125, 0.2206], ["As", 0.1246, 0.875, 0.2206], ["As", 0.3754, 0.625, 0.2206], ["As", 0.6246, 0.375, 0.2206], ["As", 0.8754, 0.125, 0.2206], ["As", 0.6246, 0.875, 0.2206], ["As", 0.8754, 0.625, 0.2206], ["Al", 0.0, 0.25, 0.1765], ["Ga", 0.25, 0.0, 0.1765], ["Al", 0.0, 0.75, 0.1765], ["Ga", 0.25, 0.5, 0.1765], ["Al", 0.5, 0.25, 0.1765], ["Ga", 0.75, 0.0, 0.1765], ["Al", 0.5, 0.75, 0.1765], ["Ga", 0.75, 0.5, 0.1765], ["As", 0.1246, 0.125, 0.1323], ["As", 0.3754, 0.375, 0.1323], ["As", 0.1246, 0.625, 0.1323], ["As", 0.3754, 0.875, 0.1323], ["As", 0.6246, 0.125, 0.1323], ["As", 0.8754, 0.375, 0.1323], ["As", 0.6246, 0.625, 0.1323], ["As", 0.8754, 0.875, 0.1323], ["Al", 0.9985, 0.0043, 0.0879], ["Ga", 0.2472, 0.2474, 0.088], ["Al", 0.0013, 0.5017, 0.0892], ["Ga", 0.252, 0.7513, 0.0891], ["Al", 0.4988, 0.9983, 0.0854], ["Ga", 0.7504, 0.2457, 0.088], ["Al", 0.5032, 0.4969, 0.0899], ["Ga", 0.7523, 0.7507, 0.0882], ["As", 0.1178, 0.3733, 0.0452], ["As", 0.368, 0.1235, 0.0404], ["As", 0.121, 0.8701, 0.0462], ["As", 0.3825, 0.6274, 0.0454], ["As", 0.6209, 0.3681, 0.0472], ["As", 0.8796, 0.1308, 0.041], ["As", 0.635, 0.878, 0.0394], ["As", 0.8796, 0.6259, 0.0453], ["Al", 0.9603, 0.2954, 0.9976], ["Ga", 0.2168, 0.0139, 0.0023], ["Al", 0.9849, 0.7618, 1.0], ["Ga", 0.2726, 0.4767, 0.0094], ["Al", 0.4829, 0.2689, 0.9994], ["Ga", 0.7883, 0.981, 0.9959], ["Al", 0.561, 0.695, 0.0107], ["Ga", 0.7504, 0.4934, 0.0064], ["O", 0.1015, 0.0408, 0.7138], ["Sc", 0.597, 0.1872, 0.733], ["Ti", 0.0141, 0.3098, 0.8102], ["Ti", 0.6418, 0.5625, 0.5246], ["O", 0.1535, 0.38, 0.7965], ["O", 0.2914, 0.0499, 0.5567], ["O", 0.9551, 0.0633, 0.909], ["Sc", 0.2501, 0.0725, 0.6174], ["Sc", 0.691, 0.1456, 0.5564], ["O", 0.5381, 0.3678, 0.7344], ["O", 0.4276, 0.7307, 0.6587], ["O", 0.4998, 0.9274, 0.827], ["O", 0.406, 0.4688, 0.4741], ["O", 0.6084, 0.6906, 0.5524], ["Sc", 0.9209, 0.3613, 0.9106], ["Ti", 0.995, 0.986, 0.6676], ["Sc", 0.4122, 0.338, 0.5162], ["O", 0.8189, 0.4939, 0.6683], ["O", 0.4266, 0.1591, 0.7234], ["Sc", 0.2591, 0.6023, 0.6563], ["O", 0.4812, 0.7061, 0.7752], ["O", 0.3509, 0.347, 0.5775], ["Ti", 0.6376, 0.0003, 0.8244], ["O", 0.9315, 0.8303, 0.5697], ["O", 0.9641, 0.3989, 0.5792], ["O", 0.3781, 0.5789, 0.6024], ["O", 0.9777, 0.4357, 0.4881], ["O", 0.9684, 0.8317, 0.6656], ["Ti", 0.4327, 0.7225, 0.7177], ["Ti", 0.1462, 0.3088, 0.658], ["O", 0.3993, 0.4637, 0.8074], ["Ti", 0.8637, 0.5732, 0.7827], ["O", 0.6235, 0.6029, 0.4664], ["Sc", 0.3746, 0.8604, 0.7935], ["O", 0.9871, 0.8488, 0.8663], ["Ti", 0.2764, 0.7174, 0.563], ["Sc", 0.942, 0.2245, 0.5977], ["O", 0.4573, 0.3647, 0.8997], ["O", 0.7394, 0.9721, 0.5414], ["O", 0.7035, 0.5653, 0.7871], ["O", 0.7741, 0.2571, 0.9028], ["O", 0.3334, 0.5837, 0.7164], ["O", 0.5369, 0.0318, 0.5782], ["O", 0.9842, 0.9525, 0.4926], ["Sc", 0.531, 0.5199, 0.7707], ["O", 0.9835, 0.2862, 0.6641], ["O", 0.5717, 0.8362, 0.7117], ["Ti", 0.8726, 0.8673, 0.8206], ["O", 0.862, 0.2178, 0.5409], ["O", 0.9648, 0.5027, 0.739], ["O", 0.6135, 0.8258, 0.6174], ["Ti", 0.4609, 0.4424, 0.6005], ["Ti", 0.1093, 0.1612, 0.9092], ["Sc", 0.1746, 0.9625, 0.5137], ["Sc", 0.1599, 0.5235, 0.7406], ["O", 0.2335, 0.462, 0.8811], ["O", 0.1858, 0.0685, 0.8702], ["Ti", 0.8635, 0.8814, 0.5229], ["O", 0.1811, 0.6924, 0.884], ["O", 0.4975, 0.9655, 0.5005], ["Sc", 0.5294, 0.9262, 0.66], ["O", 0.539, 0.4565, 0.5469], ["Ti", 0.9813, 0.0873, 0.751], ["O", 0.1112, 0.9639, 0.6266], ["Sc", 0.6711, 0.7405, 0.7508], ["O", 0.6433, 0.1034, 0.7823], ["O", 0.1834, 0.5691, 0.5508], ["O", 0.0662, 0.7254, 0.9561], ["O", 0.582, 0.5978, 0.7146], ["O", 0.9599, 0.6501, 0.6216], ["O", 0.7214, 0.8507, 0.7982], ["Ti", 0.8648, 0.377, 0.5205], ["O", 0.8345, 0.6896, 0.7355], ["O", 0.1449, 0.0227, 0.9526], ["O", 0.6269, 0.1027, 0.8717], ["O", 0.3633, 0.9903, 0.6575], ["O", 0.2564, 0.8674, 0.4769], ["O", 0.6397, 0.1271, 0.4644], ["Sc", 0.1649, 0.3967, 0.5693], ["O", 0.7966, 0.9803, 0.8534], ["O", 0.3399, 0.853, 0.7311], ["O", 0.0258, 0.2681, 0.8677], ["O", 0.7941, 0.7674, 0.4929], ["Sc", 0.628, 0.4627, 0.6795], ["O", 0.1133, 0.6244, 0.6939], ["O", 0.1359, 0.1029, 0.4676], ["O", 0.8758, 0.0641, 0.7065], ["Ti", 0.5187, 0.695, 0.6121], ["O", 0.7841, 0.5121, 0.5472], ["O", 0.4169, 0.795, 0.5766], ["O", 0.6349, 0.0697, 0.6778], ["Sc", 0.0213, 0.9041, 0.9239], ["O", 0.1252, 0.2269, 0.6017], ["Sc", 0.2992, 0.0348, 0.7147], ["Ti", 0.2549, 0.4804, 0.8257], ["Sc", 0.581, 0.8768, 0.5532], ["Sc", 0.3785, 0.3152, 0.7027], ["O", 0.0796, 0.1402, 0.7967], ["Sc", 0.5879, 0.2465, 0.9048], ["Ti", 0.4382, 0.087, 0.5338], ["O", 0.7465, 0.2183, 0.6125], ["O", 0.1868, 0.6073, 0.7979], ["Ti", 0.3192, 0.3827, 0.9233], ["O", 0.9319, 0.2501, 0.7592], ["O", 0.1454, 0.6112, 0.4596], ["O", 0.8562, 0.3973, 0.9783], ["O", 0.5373, 0.2195, 0.5394], ["O", 0.3434, 0.6667, 0.5125], ["O", 0.3619, 0.1832, 0.4906], ["O", 0.0191, 0.2602, 0.9496], ["Sc", 0.8922, 0.3601, 0.7092], ["O", 0.7363, 0.274, 0.6981], ["O", 0.1882, 0.4447, 0.6319], ["Ti", 0.7685, 0.1405, 0.6631], ["O", 0.2626, 0.1952, 0.6665], ["O", 0.1565, 0.8268, 0.5556], ["O", 0.3042, 0.0367, 0.7825], ["O", 0.2042, 0.3715, 0.7099], ["O", 0.6458, 0.6006, 0.9836], ["O", 0.9915, 0.5204, 0.9091], ["O", 0.2043, 0.8616, 0.8164], ["O", 0.1915, 0.7211, 0.619], ["Ti", 0.1802, 0.0253, 0.8165], ["Ti", 0.1219, 0.5979, 0.9225], ["O", 0.2313, 0.518, 0.9562], ["O", 0.9001, 0.0687, 0.6301], ["Ti", 0.2535, 0.5432, 0.4978], ["O", 0.9076, 0.879, 0.9772], ["O", 0.2415, 0.2443, 0.9237], ["O", 0.4765, 0.3777, 0.654], ["O", 0.9545, 0.9528, 0.783], ["O", 0.3777, 0.372, 0.9839], ["Ti", 0.0493, 0.7956, 0.6082], ["Sc", 0.8589, 0.5218, 0.6059], ["Ti", 0.7916, 0.0895, 0.8988], ["O", 0.5572, 0.2037, 0.9604], ["Sc", 0.9408, 0.6467, 0.6878], ["O", 0.2298, 0.3822, 0.5109], ["O", 0.7424, 0.3539, 0.4865], ["O", 0.9248, 0.6977, 0.8124], ["Sc", 0.0988, 0.7325, 0.8338], ["O", 0.9141, 0.4351, 0.8157], ["O", 0.7371, 0.0273, 0.9451], ["O", 0.6019, 0.5502, 0.6234]]}, "structure_after_r2scan": {"lattice_angstrom": [[11.347, 0.0, 0.0], [0.0, 11.347, 0.0], [0.0, 0.0, 32.152]], "sites_fractional": [["Al", 0.0145, 0.0289, 0.4432], ["Ga", 0.2501, 0.2018, 0.4439], ["Al", 0.0298, 0.5076, 0.4423], ["Ga", 0.2264, 0.7598, 0.436], ["Al", 0.5367, 0.0208, 0.4483], ["Ga", 0.7159, 0.2513, 0.4398], ["Al", 0.5028, 0.5301, 0.438], ["Ga", 0.7353, 0.7184, 0.4415], ["As", 0.1409, 0.3628, 0.401], ["As", 0.3858, 0.1045, 0.3971], ["As", 0.1019, 0.8822, 0.3935], ["As", 0.3712, 0.6454, 0.3949], ["As", 0.6074, 0.3823, 0.3947], ["As", 0.8727, 0.14, 0.4011], ["As", 0.6295, 0.8707, 0.4018], ["As", 0.8789, 0.6119, 0.3992], ["Al", 0.0042, 0.2534, 0.3548], ["Ga", 0.2477, 0.9948, 0.3529], ["Al", 0.9915, 0.7447, 0.3523], ["Ga", 0.2528, 0.4988, 0.3548], ["Al", 0.493, 0.245, 0.3528], ["Ga", 0.7548, 0.0016, 0.3562], ["Al", 0.5048, 0.7583, 0.3526], ["Ga", 0.7482, 0.4955, 0.3531], ["As", 0.1246, 0.125, 0.3088], ["As", 0.3754, 0.375, 0.3088], ["As", 0.1246, 0.625, 0.3088], ["As", 0.3754, 0.875, 0.3088], ["As", 0.6246, 0.125, 0.3088], ["As", 0.8754, 0.375, 0.3088], ["As", 0.6246, 0.625, 0.3088], ["As", 0.8754, 0.875, 0.3088], ["Al", 0.0, 0.0, 0.2647], ["Ga", 0.25, 0.25, 0.2647], ["Al", 0.0, 0.5, 0.2647], ["Ga", 0.25, 0.75, 0.2647], ["Al", 0.5, 0.0, 0.2647], ["Ga", 0.75, 0.25, 0.2647], ["Al", 0.5, 0.5, 0.2647], ["Ga", 0.75, 0.75, 0.2647], ["As", 0.1246, 0.375, 0.2206], ["As", 0.3754, 0.125, 0.2206], ["As", 0.1246, 0.875, 0.2206], ["As", 0.3754, 0.625, 0.2206], ["As", 0.6246, 0.375, 0.2206], ["As", 0.8754, 0.125, 0.2206], ["As", 0.6246, 0.875, 0.2206], ["As", 0.8754, 0.625, 0.2206], ["Al", 0.0, 0.25, 0.1765], ["Ga", 0.25, 0.0, 0.1765], ["Al", 0.0, 0.75, 0.1765], ["Ga", 0.25, 0.5, 0.1765], ["Al", 0.5, 0.25, 0.1765], ["Ga", 0.75, 0.0, 0.1765], ["Al", 0.5, 0.75, 0.1765], ["Ga", 0.75, 0.5, 0.1765], ["As", 0.1246, 0.125, 0.1323], ["As", 0.3754, 0.375, 0.1323], ["As", 0.1246, 0.625, 0.1323], ["As", 0.3754, 0.875, 0.1323], ["As", 0.6246, 0.125, 0.1323], ["As", 0.8754, 0.375, 0.1323], ["As", 0.6246, 0.625, 0.1323], ["As", 0.8754, 0.875, 0.1323], ["Al", 0.9979, 0.0053, 0.0873], ["Ga", 0.2472, 0.2475, 0.088], ["Al", 0.0011, 0.5019, 0.0889], ["Ga", 0.2521, 0.7512, 0.089], ["Al", 0.4986, 0.9981, 0.0853], ["Ga", 0.7497, 0.2468, 0.0878], ["Al", 0.5025, 0.4976, 0.0892], ["Ga", 0.7515, 0.7514, 0.0882], ["As", 0.118, 0.3731, 0.0445], ["As", 0.3679, 0.1239, 0.0398], ["As", 0.121, 0.8709, 0.0454], ["As", 0.382, 0.6281, 0.0438], ["As", 0.6198, 0.368, 0.0456], ["As", 0.8782, 0.1324, 0.0397], ["As", 0.6336, 0.8772, 0.0388], ["As", 0.8788, 0.6272, 0.0449], ["Al", 0.9614, 0.2969, 0.9967], ["Ga", 0.2138, 0.0164, 0.0012], ["Al", 0.9822, 0.7664, 0.9999], ["Ga", 0.272, 0.4764, 0.0079], ["Al", 0.4805, 0.2683, 0.9978], ["Ga", 0.7837, 0.9832, 0.9947], ["Al", 0.5605, 0.6952, 0.0087], ["Ga", 0.75, 0.4954, 0.0053], ["O", 0.0998, 0.0565, 0.7107], ["Sc", 0.5946, 0.1991, 0.731], ["Ti", 0.0129, 0.3196, 0.8089], ["Ti", 0.6378, 0.5681, 0.5239], ["O", 0.1512, 0.3901, 0.7938], ["O", 0.2871, 0.0551, 0.5554], ["O", 0.9499, 0.0681, 0.9094], ["Sc", 0.2462, 0.0827, 0.6161], ["Sc", 0.6879, 0.1496, 0.5545], ["O", 0.5372, 0.379, 0.7317], ["O", 0.4215, 0.7393, 0.6569], ["O", 0.5053, 0.9394, 0.8196], ["O", 0.401, 0.4688, 0.4717], ["O", 0.6065, 0.6981, 0.5508], ["Sc", 0.9182, 0.3676, 0.9113], ["Ti", 0.9921, 0.9935, 0.667], ["Sc", 0.4086, 0.342, 0.5152], ["O", 0.8137, 0.5025, 0.6655], ["O", 0.4232, 0.1684, 0.7231], ["Sc", 0.2543, 0.6105, 0.655], ["O", 0.4794, 0.7153, 0.7732], ["O", 0.3476, 0.3529, 0.5763], ["Ti", 0.6425, 0.0137, 0.8211], ["O", 0.929, 0.8395, 0.5686], ["O", 0.9611, 0.4039, 0.5773], ["O", 0.372, 0.5862, 0.6003], ["O", 0.9747, 0.4364, 0.486], ["O", 0.9657, 0.8387, 0.664], ["Ti", 0.4301, 0.7307, 0.7162], ["Ti", 0.1437, 0.3182, 0.6571], ["O", 0.3968, 0.4695, 0.8034], ["Ti", 0.8617, 0.5857, 0.78], ["O", 0.6206, 0.6038, 0.4654], ["Sc", 0.3691, 0.8707, 0.7919], ["O", 0.9827, 0.8525, 0.866], ["Ti", 0.2711, 0.7208, 0.5606], ["Sc", 0.9386, 0.2303, 0.5969], ["O", 0.4559, 0.3707, 0.8975], ["O", 0.7355, 0.977, 0.5385], ["O", 0.7009, 0.578, 0.7854], ["O", 0.7718, 0.2618, 0.9027], ["O", 0.3295, 0.5935, 0.7148], ["O", 0.5339, 0.0376, 0.5766], ["O", 0.9816, 0.9558, 0.4907], ["Sc", 0.5302, 0.5308, 0.769], ["O", 0.98, 0.2966, 0.6626], ["O", 0.5696, 0.8449, 0.7094], ["Ti", 0.8802, 0.8814, 0.8196], ["O", 0.8599, 0.2217, 0.5403], ["O", 0.9619, 0.5164, 0.7354], ["O", 0.6067, 0.8343, 0.6157], ["Ti", 0.4559, 0.4505, 0.5992], ["Ti", 0.1049, 0.1649, 0.9073], ["Sc", 0.1728, 0.9676, 0.5116], ["Sc", 0.1559, 0.5352, 0.7394], ["O", 0.2339, 0.4634, 0.8788], ["O", 0.1626, 0.0646, 0.8661], ["Ti", 0.861, 0.8859, 0.5213], ["O", 0.1812, 0.6944, 0.8842], ["O", 0.4931, 0.9696, 0.4989], ["Sc", 0.5244, 0.936, 0.6586], ["O", 0.5339, 0.4623, 0.5451], ["Ti", 0.9831, 0.1045, 0.7494], ["O", 0.1071, 0.9719, 0.625], ["Sc", 0.6681, 0.7543, 0.7498], ["O", 0.651, 0.12, 0.78], ["O", 0.1777, 0.5735, 0.5484], ["O", 0.0618, 0.7301, 0.9554], ["O", 0.5775, 0.6082, 0.7126], ["O", 0.9578, 0.6574, 0.6196], ["O", 0.7318, 0.8684, 0.7942], ["Ti", 0.8616, 0.3806, 0.5192], ["O", 0.8281, 0.6985, 0.7324], ["O", 0.1432, 0.0275, 0.9509], ["O", 0.6259, 0.1091, 0.8695], ["O", 0.3589, 0.0008, 0.6562], ["O", 0.2546, 0.8702, 0.4753], ["O", 0.6376, 0.1269, 0.4611], ["Sc", 0.1599, 0.4012, 0.5678], ["O", 0.8029, 0.9976, 0.8497], ["O", 0.3395, 0.8632, 0.7291], ["O", 0.0197, 0.2755, 0.8659], ["O", 0.7938, 0.7695, 0.4918], ["Sc", 0.6226, 0.4732, 0.6775], ["O", 0.1109, 0.6357, 0.692], ["O", 0.1339, 0.1048, 0.465], ["O", 0.8741, 0.0696, 0.7065], ["Ti", 0.5119, 0.7038, 0.6102], ["O", 0.7805, 0.5151, 0.5455], ["O", 0.4128, 0.7996, 0.5739], ["O", 0.6306, 0.0789, 0.6767], ["Sc", 0.0177, 0.9103, 0.9246], ["O", 0.1221, 0.2334, 0.6007], ["Sc", 0.2955, 0.0446, 0.714], ["Ti", 0.2543, 0.4857, 0.8239], ["Sc", 0.578, 0.8829, 0.5513], ["Sc", 0.3743, 0.3255, 0.7021], ["O", 0.0827, 0.1608, 0.7927], ["Sc", 0.5856, 0.2521, 0.9033], ["Ti", 0.4343, 0.0915, 0.5323], ["O", 0.7427, 0.2211, 0.6112], ["O", 0.1855, 0.6138, 0.7971], ["Ti", 0.3172, 0.3839, 0.9213], ["O", 0.9289, 0.2625, 0.7565], ["O", 0.1426, 0.6119, 0.457], ["O", 0.8582, 0.3999, 0.9769], ["O", 0.5353, 0.2236, 0.5368], ["O", 0.3406, 0.6678, 0.5105], ["O", 0.3592, 0.1873, 0.4889], ["O", 0.0209, 0.2647, 0.9482], ["Sc", 0.888, 0.3724, 0.7069], ["O", 0.7338, 0.2826, 0.696], ["O", 0.1822, 0.4531, 0.6299], ["Ti", 0.7657, 0.1481, 0.6624], ["O", 0.2623, 0.2073, 0.665], ["O", 0.153, 0.831, 0.5531], ["O", 0.2861, 0.0376, 0.7806], ["O", 0.201, 0.3839, 0.7081], ["O", 0.6457, 0.6015, 0.9815], ["O", 0.9909, 0.526, 0.9062], ["O", 0.203, 0.8594, 0.816], ["O", 0.1882, 0.7277, 0.6165], ["Ti", 0.1559, 0.0205, 0.8127], ["Ti", 0.1187, 0.6031, 0.923], ["O", 0.2277, 0.5169, 0.9546], ["O", 0.8973, 0.0757, 0.6298], ["Ti", 0.2488, 0.5454, 0.4961], ["O", 0.9047, 0.8828, 0.9764], ["O", 0.242, 0.2434, 0.9176], ["O", 0.4702, 0.3876, 0.6528], ["O", 0.9836, 0.9664, 0.7858], ["O", 0.374, 0.37, 0.9815], ["Ti", 0.0469, 0.805, 0.6068], ["Sc", 0.8578, 0.529, 0.6037], ["Ti", 0.7885, 0.0949, 0.8986], ["O", 0.5543, 0.2055, 0.958], ["Sc", 0.9368, 0.656, 0.6856], ["O", 0.2254, 0.3847, 0.5097], ["O", 0.7408, 0.3526, 0.4851], ["O", 0.9262, 0.7105, 0.8084], ["Sc", 0.0969, 0.7335, 0.8344], ["O", 0.9135, 0.4474, 0.8111], ["O", 0.732, 0.0252, 0.9432], ["O", 0.5952, 0.5579, 0.6212]]}, "definitions": "The barrier for holes is the channel's valence edge less the insulator's, and that for electrons is the insulator's conduction edge less the channel's. By our own rule, the glass's valence edge passes over one filled level for every 20 anions, which in oxides usually puts it 0.2 to 0.7 eV under the highest, and with nitrogen can put it further. Its conduction edge passes over up to as many empty levels that are spread over fewer than ten atoms.", "run_times": ["r²SCAN and HSE06 on the channel's crystal in our DFT code (8 atoms): 41 s on 16 vCPUs (AMD EPYC).", "melt, quench and vibrations of the glass with PET-MAD, 6 runs (110 atoms): 2,311 to 3,301 s each on 4 vCPUs (AMD EPYC).", "r²SCAN relaxation of the glass in our DFT code, 6 runs (110 atoms): 186 to 826 s each on 16 vCPUs (AMD EPYC, Intel Xeon).", "levels of the glass in our DFT code, once with HSE06 and twice with dielectric-dependent PBE0, 6 runs (110 atoms): 238 to 871 s each on 16 vCPUs (AMD EPYC, Intel Xeon).", "melt and quench of the insulator on the channel with PET-MAD, 10 runs (232 atoms): 546 to 1,466 s each on 16 vCPUs (AMD EPYC, Intel Xeon).", "r²SCAN relaxation of the stack in our DFT code, 10 runs (232 atoms): 196 to 830 s each on 16 vCPUs (AMD EPYC, Intel Xeon)."]}